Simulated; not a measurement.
{"formula": "VAu2", "space_group": "Immm", "property": "relaxed structure and formation energy", "method": {"name": "r²SCAN", "program": "our DFT code", "known_error": "On magnetic metals in our tests, it missed measured formation enthalpies by 0.08 eV per atom and volumes by 2% on average. Its competing phases and elements may have used one too. Put on one zero, their energies agreed within 0.13 meV per atom in nine of ten, but about one magnetic run in fifty ended in another state."}, "notes": ["The values with spin–orbit coupling rest on a further run, with no atom moved and the spins started along c. All the others leave it out. In our tests on six compounds, our DFT code and VASP differed by 0.01 eV per atom on average in the coupling's effect on the formation energy.", "The hull is built from a list of measured and predicted phases of these elements, in the same method. Most of those were relaxed by a learned potential and then loosely by DFT, which in a few left the potential's cell as it was.", "In our tests the cohesive energies of 22 transition metals missed by 0.4 eV per atom on average, and a compound carries its elements' errors in proportion.", "The states at the Fermi level are averaged over about 0.1 eV.", "The formation energy is relative to bcc V and fcc Au.", "r²SCAN can give a metal moments that are too large, or that the real one lacks, and can choose the wrong order.", "r²SCAN's large moments on V made several metals' volumes over 5% too large in our tests."], "caution": "Some of these results are doubtful; see the notes after them.", "values": {"formation_energy_eV_per_atom": -0.168, "energy_above_hull_meV_per_atom": 0, "cohesive_energy_eV_per_atom": 4.01, "band_gap_eV": 0.0, "states_at_fermi_level_per_eV_per_atom": 0.44, "unenhanced_sommerfeld_coefficient_mJ_per_K2_per_mol_of_atoms": 1.03, "density_g_per_cm3": 14.76, "volume_Å3_per_atom": 16.69, "magnetic_order": "antiferromagnetic", "kind_of_order_is_decided_in_this_method": true, "net_moment_μB_per_formula_unit": 0.0, "formation_energy_with_spin_orbit_eV_per_atom": -0.192, "band_gap_with_spin_orbit_eV": 0.0, "states_at_fermi_level_with_spin_orbit_per_eV_per_atom": 0.44, "dimensions_of_bonding": 3, "is_polar": false, "nearest_neighbours_Å": {"V–Au": 2.8}, "neighbours": {"V": "10 Au (8 at 2.80 and 2 at 2.89 Å) and 2 V at 3.28 Å", "Au": "5 V (4 at 2.80 and 1 at 2.89 Å) and 7 Au (1 at 2.80, 4 at 2.84 and 2 at 3.28 Å)"}, "lowest_mixture_of_other_formulas": [{"formula": "VAu3", "space_group": "P4/mmm", "share_of_atoms": 0.833, "formation_energy_eV_per_atom": -0.134, "structure_is_from": "Alexandria"}, {"formula": "V3Au", "space_group": "Pm-3n", "share_of_atoms": 0.167, "formation_energy_eV_per_atom": -0.121, "structure_is_from": "the Materials Project"}], "energy_above_that_mixture_meV_per_atom": -36}, "measured": ["Measured at an unlisted temperature, in space group Cmcm: a = 8.482 Å, b = 4.810 Å and c = 4.684 Å (Zeitschrift für Metallkunde 53, 433, 1962; COD 1510476). The relaxed volume is 4.8% larger. The relaxed crystal is more symmetric than the measured one: its cell's shape differs by strains of up to 4.7%, and its atoms are displaced by up to 0.15 Å. The measured crystal has twice as many atoms in its primitive cell.", "Measured on VAu2 (Cmcm): volume 15.93 Å³/atom (diffraction)."], "structure": {"cell": {"a": 3.276, "b": 3.567, "c": 8.57}, "sites": [["V", "2a", 0, 0, 0], ["Au", "4i", 0, 0, 0.3368]], "relaxed_in": "r²SCAN", "before_relaxation": {"source": "a measured one from the Crystallography Open Database", "space_group": "Cmcm", "cell": {"a": 8.482, "b": 4.81, "c": 4.684}, "sites": [["V", "4c", 0, 0.22, 0.25], ["Au", "8g", 0.17, 0.72, 0.25]]}}, "notes_on_the_results": {"notes": ["DFT reaches this structure both by itself and after a learned potential has taken the relaxation's first steps. No distortion of lower symmetry was looked for, except any that an order of spins or orbitals brings, so the crystal may be unstable against one.", "The crystal's relaxation began in space group Cmcm with 6 atoms in the primitive cell, and ended within 0.03 Å of the higher symmetry of space group Immm.", "Learned potentials relaxed some other structures of this formula and put them higher, and DFT didn't calculate them, so one may still be lower."]}, "run_times": {"relaxation_and_ground_state": ["Our DFT code, r²SCAN single point, 9 runs: from 7 s (6 atoms, 448 k-points, light settings) to 42 s (12 atoms, 224 k-points, spin-polarised, light settings) on 4 vCPUs, summing to 3.3 min.", "Our DFT code, r²SCAN single point, 5 runs (spin-polarised): from 10 s (12 atoms, 224 k-points, light settings) to 38 s (6 atoms, 960 k-points) on 16 vCPUs (AMD EPYC), summing to 88 s.", "Our DFT code, r²SCAN single point (12 atoms, 256 k-points, spin-polarised, light settings): 4 s on one H100 GPU.", "Our DFT code, r²SCAN relaxation, 5 runs (spin-polarised): from 11 s (6 atoms, 448 k-points, 4 steps) to 28 s (12 atoms, 245 k-points, 7 steps) on 16 vCPUs (AMD EPYC), summing to 87 s.", "Our DFT code, r²SCAN relaxation (6 atoms, 144 k-points, spin-polarised, 4 steps): 38 s on 4 vCPUs (Intel Xeon).", "Our DFT code, r²SCAN relaxation, 3 runs (12 atoms, spin-polarised): from 4 s (192 k-points, 4 steps) to 6 s (480 k-points, 5 steps) on one H100 GPU, summing to 14 s.", "Our DFT code, r²SCAN single point with band energies (6 atoms, 960 k-points, bands at 1,102 k-points, spin-polarised): 4 s on one H100 GPU.", "Our DFT code, r²SCAN single point with density of states (6 atoms, 192 k-points, 1,536-point k-mesh for the density of states, spin-polarised): 21 s on 16 vCPUs (Intel Xeon).", "Our DFT code, r²SCAN+SOC single point with density of states (6 atoms, 192 k-points, 1,536-point k-mesh for the density of states): 2.9 min on 16 vCPUs (AMD EPYC).", "Together these used 1.9 vCPU-hours and 23 s of an H100."]}}